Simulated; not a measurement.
{"formula": "Cs2La10Co2I17", "space_group": "C2/m", "property": "orbital make-up of the electronic states", "method": {"name": "r²SCAN+rVV10, with Löwdin's projections of the states", "program": "our DFT code", "known_error": "In our tests on 61 crystals, our DFT code and VASP agreed within 0.05 eV on a centre and 1 point on a share nine times in ten, but another choice of orbitals often changes a share by 10 to 60% of itself, and typically moves a centre by 0.1 eV, or by 0.3 for an early metal's d and 0.7 for a metal's p."}, "notes": ["Our DFT code projects the states on free atoms' orbitals, made orthogonal by Löwdin's method, and our own script averages over energy, so counts and shares are approximate.", "A shell's centre is the mean energy of the middle 80% of its filled states, over all its element's atoms, and its marks are the means around their 10% and 90% points. Its count includes its share of the bonds, so a formally empty shell has one too.", "Energies are from the valence-band top, and states are counted down to −12 eV, or −17 for Cs 5p, La 5d and I 5p. A shell may have gaps between its marks, so its centre is a mean and needn't be a level. Weight in a distant band can pull a mark far out, and the centre too.", "The shares of the highest filled and the lowest empty state are means over any states that are degenerate with them. Those within 0.3 eV can differ, since a flatter band nearby can outweigh that state.", "The rest of the states lies in shells that aren't named, such as most elements' outer s, or in no orbital, as between the atoms. Most metals' empty p shells aren't projected on, so their neighbours' counts and shares take in part of that weight.", "The empty d shell of Cs isn't projected on, so the other atoms' shares take in part of that weight.", "The d shell of La is wide enough to take in part of the neighbours' states, so its weight in the filled states can be too high.", "The f shell of La is empty in the free atom, so its count is mixed in from other states, and its weight in the filled states depends much on the projection.", "r²SCAN puts the empty f levels of La too low, so their share of the lowest empty states can be too high.", "These states are calculated without spin–orbit coupling, which would split Cs 5p and I 5p.", "The remaining notes are on the crystal's structure and ground state.", "r²SCAN+rVV10 can choose the wrong magnetic order, or give one to a crystal that really has none."], "caution": "The crystal's structure or ground state is in some doubt; see the notes after the results.", "values": {"filled_shells": {"Cs 5p": {"electrons_per_atom": 6.0, "centre_eV": -10.46, "lower_mark_eV": -10.5, "upper_mark_eV": -10.4}, "La 5d": {"electrons_per_atom": 2.1, "centre_eV": -2.73, "lower_mark_eV": null, "upper_mark_eV": -0.4}, "La 4f": {"electrons_per_atom": 0.2, "centre_eV": -2.39, "lower_mark_eV": -4.4, "upper_mark_eV": -0.4}, "Co 3d": {"electrons_per_atom": 7.8, "centre_eV": -2.02, "lower_mark_eV": -2.4, "upper_mark_eV": -1.6}, "I 5p": {"electrons_per_atom": 5.3, "centre_eV": -4.23, "lower_mark_eV": -5.1, "upper_mark_eV": -3.3}}, "shares_within_0.3_eV_of_the_valence_band_top_percent": {"La 5d": 67, "Co 3d": 13, "La 4f": 8, "I 5p": 5, "the rest": 7}, "shares_within_0.3_eV_of_the_conduction_band_bottom_percent": {"La 5d": 70, "La 4f": 8, "Co 3d": 7, "I 5p": 6, "the rest": 9}, "shares_of_the_highest_filled_state_percent": {"La 5d": 68, "Co 3d": 9, "La 4f": 8, "I 5p": 6, "the rest": 8}, "shares_of_the_lowest_empty_state_percent": {"La 5d": 71, "Co 3d": 10, "La 4f": 6, "I 5p": 5, "the rest": 8}}, "structure": {"cell": {"a": 13.892, "b": 19.122, "c": 9.675, "beta": 94.78}, "sites": [["Cs", "4g", 0, 0.3303, 0], ["La", "4i", 0.0722, 0, 0.665], ["La", "4i", 0.2005, 0, 0.1994], ["La", "4i", 0.3349, 0, 0.5629], ["La", "8j", 0.1393, 0.1545, 0.431], ["Co", "4i", 0.1502, 0, 0.4262], ["I", "2a", 0, 0, 0], ["I", "4i", 0.2863, 0, 0.8776], ["I", "4i", 0.4382, 0, 0.2724], ["I", "8j", 0.0724, 0.1735, 0.7423], ["I", "8j", 0.1393, 0.3313, 0.4165], ["I", "8j", 0.2257, 0.1677, 0.1379]], "relaxed_in": "r²SCAN+rVV10", "starting_structure": "a calculated one from the Open Quantum Materials Database"}, "ground_state": {"method": "r²SCAN+rVV10", "program": "our DFT code", "energy_above_hull_meV_per_atom": 0, "magnetic_order": "antiferromagnetic"}, "notes_on_the_results": {"notes": ["Part of La 5d lies far down, among the s bands, which pull its lower mark down to −7.6 eV, so that isn't given as a value.", "The highest energy at which Cs 5p holds most of the states is −10.39 eV, and the next band begins 4.80 eV above that.", "The remaining notes are on the crystal's structure and ground state.", "The ground state's band edges weren't searched for again with spin–orbit coupling, so its gap with that may be too wide.", "In r²SCAN+rVV10, a gap as narrow as this crystal's is often half the real one, or less."]}, "run_times": {"this_property": ["Our DFT code, r²SCAN+rVV10 single point with density of states (62 atoms, 3×3×3 k-mesh, 75-point k-mesh for the density of states, spin-polarised): 26 min on 32 vCPUs (Intel Xeon)."]}}